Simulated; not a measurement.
{"formula": "BaMgBr4", "space_group": "I4_1/a", "property": "electric field gradients and quadrupole couplings", "method": {"name": "r²SCAN+rVV10", "program": "dft", "known_error": "In our tests on 74 crystals, 83 quadrupole couplings of various elements lay typically 10% from the measured ones, and within 25% four times in five, though small ones can be far off."}, "notes": ["The gradients are for atoms at rest. Vzz is the tensor's principal value of largest size. A coupling is the size of eQVzz/h, for the isotope's tabulated quadrupole moment Q (Stone, IAEA, INDC(NDS)-0833, 2021).", "The remaining notes are on the crystal's structure and ground state.", "The gap of a halide in r²SCAN+rVV10 is typically 25 to 35% too narrow, by our tests."], "structure": {"origin_choice": 2, "cell": {"a": 7.133, "c": 15.659}, "sites": [["Ba", "4a", 0, 0.25, 0.125], ["Mg", "4b", 0, 0.25, 0.625], ["Br", "16f", 0.1588, 0.0045, 0.2909]], "relaxed_in": "r²SCAN+rVV10", "starting_structure": "a calculated one from the Alexandria database"}, "values": {"sites": {"Ba": {"Vzz_1e21_V_per_m2": -1.18, "asymmetry": 0.0, "isotope": "137Ba", "quadrupole_coupling_size_MHz": 6.76, "highest_NQR_line_MHz": 3.38}, "Mg": {"Vzz_1e21_V_per_m2": 0.61, "asymmetry": 0.0, "isotope": "25Mg", "quadrupole_coupling_size_MHz": 2.92, "highest_NQR_line_MHz": 0.875}, "Br": {"Vzz_1e21_V_per_m2": 13.7, "asymmetry": 0.62, "Vzz_axis": "towards a neighbouring Mg", "isotope": "79Br", "quadrupole_coupling_size_MHz": 102, "highest_NQR_line_MHz": 54.2}}}, "ground_state": {"method": "r²SCAN+rVV10", "program": "dft", "energy_above_hull_meV_per_atom": 49, "magnetic_order": "none"}, "notes_on_the_results": {"notes": ["By Löwdin's projections, Br's p orbital along the axis of Vzz holds 1.82 electrons, and the two across it 1.89 each on average. These counts move charge from anions to cations, so they compare only between sites with like neighbours, and to about 0.03 electron. In our tests an imbalance of under 0.2 electron followed the gradient poorly."]}, "run_times": {"this_property": ["r²SCAN+rVV10 single point with electric field gradients (12 atoms, 128 k-points): 16 s on 4 vCPUs (AMD EPYC).", "r²SCAN+rVV10 single point (12 atoms, 128 k-points): 19 s on 4 vCPUs (AMD EPYC).", "Together these used 2.3 vCPU-minutes."]}}